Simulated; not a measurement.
{"formula": "Pd7GaGe2", "space_group": "I4/mmm", "property": "optical response and colour of a metal", "method": {"name": "r²SCAN", "program": "dft", "known_error": "In our tests on 21 metals, its reflectance near 633 nm missed the measured one by 4 percentage points in the median, but by 19 to 28 in copper, TiN and AuAl₂, and in an earlier test by 38 in VN."}, "notes": ["The spectrum is that of independent particles, without local fields or spin–orbit coupling. The free electrons' damping isn't calculated, but taken as 0.1 eV. The transitions between bands are smeared by 0.1 eV, and their lifetimes, which would smooth peaks and dips, are left out.", "A reflectance is a flat surface's at normal incidence, and the colour is that of its mirror reflection in daylight. They and ε are means over polarisations. The film is free-standing and has that mean ε, and the sunlight is AM1.5G. The sphere is far smaller than the wavelength, and a value for a range is a mean over photon energy.", "The lowest plasmon is taken as the first energy at which ε₁ rises through zero with an ε₂ under 2, or under 5 if that zero is sharp."], "values": {"unscreened_plasma_energy_of_free_electrons_eV": 4.52, "least_unscreened_plasma_energy_over_polarisations_eV": 4.25, "polarisation_of_plasmon_and_onset": "along c", "lowest_plasmon_eV": null, "interband_onset_eV": null, "reflectance_percent": {"450 nm": 54, "550 nm": 60, "633 nm": 64, "650 nm": 64}, "permittivity_at_633_nm": {"ε1": -9.0, "ε2": 20}, "interband_ε2": {"0.5 eV": 102, "0.75 eV": 37, "1 eV": 28, "1.25 eV": 31, "1.5 eV": 31, "2 eV": 19, "3 eV": 10, "5 eV": 6.0}, "plasmonic_quality_−ε1/ε2_at_633_nm": 0.45, "colour_CIELAB": {"L*": 82, "a*": 1, "b*": 6, "C*": 6}, "sunlight_absorbed_by_an_opaque_piece_percent": 37, "daylight_through_a_10_nm_film_percent": 26, "width_of_hyperbolic_range_eV": 0.0, "absorption_of_a_small_sphere_in_water_um2_per_um3": {"400 to 700 nm": 19, "700 to 1350 nm": 4.6}, "mean_interband_ε2_from_800_to_2500_nm": 39}, "structure": {"cell": {"a": 4.008, "c": 19.499}, "sites": [["Pd", "2a", 0, 0, 0], ["Pd", "4d", 0, 0.5, 0.25], ["Pd", "8g", 0, 0.5, 0.0967], ["Ga", "2b", 0, 0, 0.5], ["Ge", "4e", 0, 0, 0.1716]], "relaxed_in": "r²SCAN", "starting_structure": "a guess, made by putting other elements into a known structure and scaling its cell"}, "ground_state": {"method": "r²SCAN", "program": "dft", "energy_above_hull_meV_per_atom": 40, "magnetic_order": "none"}, "notes_on_the_results": {"notes": ["The free electrons' plasma energy is 4.52 eV (4.3 across c and 5.0 along c). The plasmon is given for light polarised along c, where the crystal conducts best. That polarisation's ε₁ first rises through zero at 4.53 eV, but with an ε₂ of 5.5 that is too damped to count as a plasmon. That polarisation has no plasmon up to 24 eV.", "For light polarised along c, the ε₂ of the transitions between bands is already over 1 at 0.3 eV, the lowest energy that is looked at, so no onset is given.", "At 633 nm, depending on the polarisation, it reflects 63% across c and 66% along c, a contrast of 3 points.", "The absorption of a small sphere of it in water has no strong, clear peak between 0.5 and 5 eV, but rises to 74 μm² per μm³ by 5 eV. The sphere's plasmon needs ε₁ near −3.5 and a small ε₂.", "From 6.71 eV to 8 eV, the highest that is looked at, ε₁ is negative for one polarisation and positive for another, and that is the widest of several such stretches. But to count as hyperbolic it has to be larger in size than ε₂ in both, and no such range is 0.05 eV wide. Within that stretch it comes nearest at 7.16 eV, where ε is 0.47 + 3.9i across c and −0.40 + 4.2i along c."]}, "run_times": {"this_property": ["r²SCAN single point with independent-particle optics (10 atoms, 512 k-points, 168 bands, k·p interpolation between the k-points): 2.2 min on 4 vCPUs (AMD EPYC)."]}}